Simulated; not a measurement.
{"formula": "ErMgPd", "space_group": "P-62m", "property": "optical response and colour of a metal", "method": {"name": "r²SCAN", "program": "our DFT code", "known_error": "In our tests on 21 metals, its reflectance near 633 nm missed the measured one by 4 percentage points in the median, but by 19 to 28 in copper, TiN and AuAl₂, and in an earlier test by 38 in VN."}, "notes": ["The spectrum is that of independent particles, without local fields or spin–orbit coupling. The free electrons' damping isn't calculated, but taken as 0.1 eV. The transitions between bands are smeared by 0.1 eV, and their lifetimes, which would smooth peaks and dips, are left out.", "A reflectance is a flat surface's at normal incidence, and the colour is that of its mirror reflection in daylight. They and ε are means over polarisations. The film is free-standing and has that mean ε, and the sunlight is AM1.5G. The sphere is far smaller than the wavelength, and a value for a range is a mean over photon energy. The dip is the lowest clear local minimum from 390 to 750 nm, and its place is only rough.", "The 4f electrons of Er are held in the core, so every transition from or to them is missing.", "The lowest plasmon is taken as the first energy at which ε₁ rises through zero with an ε₂ under 2, or under 5 if that zero is sharp. The strongest peak of energy loss can lie far higher. Over 8 eV ε₁ often grazes zero, so the plasmon can be many eV wide, and another zero could have counted. Its energy hasn't been tested against measurement.", "The remaining notes are on the crystal's structure and ground state.", "Er is calculated as trivalent, with its 4f electrons held in the core, so their moment and levels are left out. Its PAW file is pslibrary's, regenerated with an added f projector that was set by agreement with VASP."], "values": {"unscreened_plasma_energy_of_free_electrons_eV": 3.52, "least_unscreened_plasma_energy_over_polarisations_eV": 2.93, "polarisation_of_plasmon_and_onset": "along c", "lowest_plasmon_eV": 11.97, "interband_onset_eV": null, "reflectance_percent": {"450 nm": 50, "550 nm": 62, "633 nm": 62, "650 nm": 62}, "permittivity_at_633_nm": {"ε1": -8.0, "ε2": 14}, "dip_in_reflectance": {"wavelength_nm": 390, "reflectance_percent": 38}, "interband_ε2": {"0.5 eV": 109, "0.75 eV": 66, "1 eV": 39, "1.25 eV": 22, "1.5 eV": 18, "2 eV": 14, "3 eV": 7.0, "5 eV": 4.9}, "plasmonic_quality_−ε1/ε2_at_633_nm": 0.55, "colour_CIELAB": {"L*": 83, "a*": -4, "b*": 10, "C*": 11}, "sunlight_absorbed_by_an_opaque_piece_percent": 33, "daylight_through_a_10_nm_film_percent": 33, "width_of_hyperbolic_range_eV": 0.0, "absorption_of_a_small_sphere_in_water_um2_per_um3": {"400 to 700 nm": 27, "700 to 1350 nm": 5.2}, "mean_interband_ε2_from_800_to_2500_nm": 45}, "structure": {"cell": {"a": 7.367, "c": 4.023}, "sites": [["Er", "3f", 0.4121, 0, 0], ["Mg", "3g", 0.755, 0, 0.5], ["Pd", "1a", 0, 0, 0], ["Pd", "2d", "1/3", "2/3", 0.5]], "relaxed_in": "r²SCAN", "starting_structure": "a calculated one from the Materials Project"}, "ground_state": {"method": "r²SCAN", "program": "our DFT code", "energy_above_hull_meV_per_atom": 0, "magnetic_order_without_4f_moments": "none"}, "notes_on_the_results": {"notes": ["The free electrons' plasma energy is 3.52 eV (2.9 across c and 4.5 along c). The plasmon is given for light polarised along c, where the crystal conducts best. With the transitions between bands, the lowest plasmon lies at 11.97 eV, where that polarisation's ε₁ rises through zero and ε₂, with the free electrons' part, is 0.81.", "Up to 8 eV, the mean ε₂ of the transitions between bands has a local peak of 10 at 3.4 eV. For light polarised along c, the ε₂ of the transitions between bands is already over 1 at 0.3 eV, the lowest energy that is looked at, so no onset is given. A clear window, in which it stays under 1 just above the plasmon, is looked for only where the plasmon lies under 5 eV.", "Between 0.5 and 5 eV, a small sphere of it in water absorbs with its most prominent peak at 2.91 eV, where its cross-section for each volume is 44 μm² per μm³ and ε is −2.4 + 6.1i for the polarisation that absorbs most. By 5 eV that cross-section has risen further, to 93. The sphere's plasmon needs ε₁ near −3.5 and a small ε₂.", "From 3.13 eV to 3.30 eV, ε₁ is negative for one polarisation and positive for another. But to count as hyperbolic it has to be larger in size than ε₂ in both, and no such range is 0.05 eV wide. Within that stretch it comes nearest at 3.20 eV, where ε is 0.72 + 8.0i across c and −0.82 + 8.9i along c."]}, "run_times": {"this_property": ["Our DFT code, r²SCAN single point with independent-particle optics (9 atoms, 396 k-points, 85 empty bands): 43 min on 4 vCPUs (AMD EPYC)."]}}